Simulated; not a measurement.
{"formula": "Ti2AlB2", "space_group": "P4/mbm", "property": "optical response and colour of a metal", "method": {"name": "r²SCAN", "program": "dft", "known_error": "In our tests on 21 metals, its reflectance near 633 nm missed the measured one by 4 percentage points in the median, but by 19 to 28 in copper, TiN and AuAl₂, and in an earlier test by 38 in VN."}, "notes": ["The spectrum is that of independent particles, without local fields or spin–orbit coupling. The free electrons' damping isn't calculated, but taken as 0.1 eV. The transitions between bands are smeared by 0.1 eV, and their lifetimes, which would smooth peaks and dips, are left out.", "A reflectance is a flat surface's at normal incidence, and the colour is that of its mirror reflection in daylight. They and ε are means over polarisations. The film is free-standing and has that mean ε, and the sunlight is AM1.5G. The sphere is far smaller than the wavelength, and a value for a range is a mean over photon energy.", "The lowest plasmon is taken as the first energy at which ε₁ rises through zero with an ε₂ under 2, or under 5 if that zero is sharp. The strongest peak of energy loss can lie far higher. Over 8 eV ε₁ often grazes zero, so the plasmon can be many eV wide, and another zero could have counted. Its energy hasn't been tested against measurement."], "caution": "The crystal's structure or ground state is in some doubt; see the notes after the results.", "structure": {"cell": {"a": 5.743, "c": 3.378}, "sites": [["Ti", "4g", 0.1762, 0.6762, 0], ["Al", "2b", 0, 0, 0.5], ["B", "4h", 0.3926, 0.8926, 0.5]], "relaxed_in": "r²SCAN", "starting_structure": "a calculated one from the Alexandria database"}, "values": {"unscreened_plasma_energy_of_free_electrons_eV": 2.9, "least_unscreened_plasma_energy_over_polarisations_eV": 2.18, "polarisation_of_plasmon_and_onset": "along c", "lowest_plasmon_eV": 20.11, "interband_onset_eV": null, "reflectance_percent": {"450 nm": 53, "550 nm": 51, "633 nm": 52, "650 nm": 53}, "permittivity_at_633_nm": {"ε1": 7.7, "ε2": 23}, "interband_ε2": {"0.5 eV": 29, "0.75 eV": 26, "1 eV": 25, "1.25 eV": 23, "1.5 eV": 21, "2 eV": 22, "3 eV": 18, "5 eV": 7.2}, "colour_CIELAB": {"L*": 77, "a*": 1, "b*": -1, "C*": 1}, "sunlight_absorbed_by_an_opaque_piece_percent": 48, "daylight_through_a_10_nm_film_percent": 20, "width_of_hyperbolic_range_eV": 0.0, "absorption_of_a_small_sphere_in_water_um2_per_um3": {"400 to 700 nm": 11, "700 to 1350 nm": 4.1}, "mean_interband_ε2_from_800_to_2500_nm": 24}, "ground_state": {"method": "r²SCAN", "program": "dft", "energy_above_hull_meV_per_atom": 88, "magnetic_order": "none"}, "notes_on_the_results": {"notes": ["The free electrons' plasma energy is 2.90 eV (2.2 across c and 4.0 along c). The plasmon is given for light polarised along c, where the crystal conducts best. That polarisation's ε₁ first rises through zero at 0.78 eV, but with an ε₂ of 15 that is too damped to count as a plasmon. The lowest zero that is sharp, or has little loss, is the plasmon at 20.11 eV.", "Up to 8 eV, the mean ε₂ of the transitions between bands has local peaks of 29 at 0.6 eV and 25 at 1.8 eV. For light polarised along c, the ε₂ of the transitions between bands is already over 1 at 0.3 eV, the lowest energy that is looked at, so no onset is given. A clear window, in which it stays under 1 just above the plasmon, is looked for only where the plasmon lies under 5 eV.", "At 633 nm, depending on the polarisation, it reflects 50% across c and 55% along c, a contrast of 5 points.", "The absorption of a small sphere of it in water has no strong, clear peak between 0.5 and 5 eV, but rises to 63 μm² per μm³ by 5 eV. The sphere's plasmon needs ε₁ near −3.5 and a small ε₂.", "From 2.91 eV to 4.18 eV, ε₁ is negative for one polarisation and positive for another, and that is the widest of several such stretches. But to count as hyperbolic it has to be larger in size than ε₂ in both, and no such range is 0.05 eV wide. Within that stretch it comes nearest at 3.74 eV, where ε is −2.6 + 11i across c and 2.9 + 13i along c.", "The remaining notes are on the crystal's structure and ground state.", "Another structure of this formula, one from Alexandria in space group Cmmm, lies 63 meV per atom below the crystal."]}, "run_times": {"this_property": ["r²SCAN single point with independent-particle optics (10 atoms, 512 k-points, 92 bands, k·p interpolation between the k-points): 93 s on 4 vCPUs (Intel Xeon)."]}}